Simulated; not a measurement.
{"formula": "NiPdO3", "space_group": "R-3", "property": "electric field gradients and quadrupole couplings", "method": {"name": "r²SCAN+U (U = 2.4 eV on Ni)", "program": "our DFT code", "known_error": "In our tests on 74 crystals, none a known magnet or with a U, 83 quadrupole couplings lay typically 10% from the measured ones, but small ones can be far off, and in four salts with nearly degenerate d orbitals Fe's Mössbauer splittings were mostly 1.6 to 3 times too large."}, "notes": ["The gradients are for atoms at rest. Vzz is the tensor's principal value of largest size. A coupling is the size of eQVzz/h, for the isotope's tabulated quadrupole moment Q (Stone, IAEA, INDC(NDS)-0833, 2021).", "The gradient at Ni is less sure than the known error says. In our repeats of gradients over 0.3 × 10²¹ V/m² that passed our other checks, our DFT code's and VASP's sizes differed by over a quarter at 17 of 48 sites of Ni and 12 of 44 of Ir, against 4% of all others.", "The gradients are those of the magnetic state, whose order, uneven filling of the orbitals or slight distortion can give a site a gradient or an asymmetry that the structure's symmetry forbids. Where it makes a site's atoms differ, the largest is given. An NQR line leaves out the hyperfine field of that order, which would split it.", "The remaining notes are on the crystal's structure and ground state.", "In our tests on oxides of divalent Mn or Ni, the gap in r²SCAN with a U was mostly too narrow, by up to 1.8 eV.", "r²SCAN+U can choose the wrong magnetic order, or give one to a crystal that really has none."], "structure": {"cell": {"a": 5.096, "c": 13.755}, "sites": [["Ni", "6c", 0, 0, 0.1434], ["Pd", "6c", 0, 0, 0.3429], ["O", "18f", 0.0071, 0.3076, 0.2507]], "relaxed_in": "r²SCAN+U (U = 2.4 eV on Ni)", "starting_structure": "a guess, made by putting other elements into another crystal's structure, and relaxing or resizing it with learned potentials"}, "values": {"sites": {"Ni": {"Vzz_1e21_V_per_m2": 0.196, "asymmetry": 0.0, "isotope": "61Ni", "quadrupole_coupling_size_MHz": 0.768, "highest_NQR_line_MHz": 0.384}, "Pd": {"Vzz_1e21_V_per_m2": null}, "O": {"Vzz_1e21_V_per_m2": -11.2, "asymmetry": 0.18, "Vzz_axis": "at 59° to its shortest bond (to Ni)", "isotope": "17O", "quadrupole_coupling_size_MHz": 6.93, "highest_NQR_line_MHz": 2.07}}}, "ground_state": {"method": "r²SCAN+U", "program": "our DFT code", "energy_above_hull_meV_per_atom": 0, "magnetic_order": "antiferromagnetic"}, "notes_on_the_results": {"notes": ["In 10²¹ V/m², Vzz comes out as +0.68 (asymmetry 0.00) at Pd. That isn't given as a value, since it's what is left of large parts that cancel, on which our codes have disagreed.", "By Löwdin's projections, O's p orbital along the axis of Vzz holds 1.85 electrons, and the two across it 1.57 each on average. These counts move charge from anions to cations, so they compare only between sites with like neighbours, and to about 0.03 electron. In our tests such counts followed large changes of a gradient, but not always those of about 10%."]}, "run_times": {"this_property": ["Our DFT code, r²SCAN+U single point with electric field gradients (10 atoms, 432 k-points, spin-polarised): 21 s on 16 vCPUs (AMD EPYC).", "Our DFT code, r²SCAN+U single point (10 atoms, 432 k-points, spin-polarised): 24 s on 16 vCPUs (AMD EPYC).", "Together these used 12 vCPU-minutes."]}}